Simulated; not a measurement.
{"material": "amorphous Ta₀.₈Zr₀.₂O₂.₄ on Ga₂AsP", "family": "amorphous insulators on silicon, germanium and other cubic channels", "design": {"channel": "Ga2AsP", "host": "Ta", "guest": "Zr", "share": 0.2, "nitrogen": 0}, "what": "one cell of amorphous Ta₀.₈Zr₀.₂O₂.₄", "formula": "Ta24Zr6O72", "method": "Quenched from the melt with the learned potential PET-MAD, which also gave the vibrations, and relaxed with its cell in r²SCAN (our DFT code). The gap with vibrations is from one snapshot, so its difference from the gap at rest is noisy. A gap is at Γ. It passes over one filled level for every 20 anions, and up to as many empty ones that are spread over fewer than ten atoms. The optical permittivity is from r²SCAN in VASP.", "check_against_measurements": {"summary": "This method failed its check, against internal photoemission from one group on 12 channels and photoemission from seven groups on silicon. Between channels, a change in the insulator's conduction edge over the channel's valence edge was 0.68 eV off (root mean square), where 0.5 was allowed and predicting no change gives 0.70. A change of insulator was 0.69 eV off for electrons, against 0.64, and 0.87 for holes, against 0.92. Without silica, both were about twice as far off as predicting no change. Against internal photoemission, the conduction edges of insulators other than silica lay 0.5 eV too low on silicon, on average, and 0.5 eV too high on germanium. Barriers for holes were 0.7 eV too high on average, and Al₂O₃'s and HfO₂'s on silicon 0.9 to 2.3 eV too high. Nine of the alloy channels weren't compared, SiGe among them. The channel's gap, which the barrier for electrons subtracts, is unchecked, as are the density, the permittivity and the bonds.", "properties": {}}, "caveats": ["By our own rule, a cell is partly crystallised if its cations' strongest Bragg peak is over half a perfect crystal's. Glassy ones have 0.15 to 0.4 of it, and some lie between.", "The hybrid's gaps of these glasses can miss those of real films by about 2 eV either way. Silica's is 9.9 eV against a measured 8.9 (Afanas'ev and Stesmans, 2000)."], "quench_ps": 13.8, "partly_crystallised": false, "density_g_cm3": 6.505, "optical_permittivity_zz": 3.984, "gap_ev": {"r2scan": 4.021, "hse06": 5.082, "dielectric_dependent_pbe0": 5.86, "dielectric_dependent_pbe0_with_vibrations": 5.238}, "cations": {"Ta": {"anions_around": 5.667, "median_bond_angstrom": 1.954}, "Zr": {"anions_around": 6.167, "median_bond_angstrom": 2.077}}, "largest_force_left_ev_angstrom": 0.032, "structure_from_learned_potential": {"lattice_angstrom": [[11.737, 0.0, 0.0], [0.0, 11.737, 0.0], [0.0, 0.0, 11.737]], "sites_fractional": [["O", 0.2658, 0.3547, 0.91], ["Ta", 0.7819, 0.5369, 0.1193], ["Ta", 0.3228, 0.0368, 0.8956], ["Ta", 0.4575, 0.6582, 0.0589], ["O", 0.8206, 0.6033, 0.5048], ["O", 0.9904, 0.4642, 0.596], ["O", 0.5298, 0.2245, 0.2349], ["Ta", 0.9509, 0.6272, 0.6206], ["Ta", 0.329, 0.423, 0.4659], ["O", 0.1538, 0.42, 0.1437], ["O", 0.3865, 0.3804, 0.1145], ["O", 0.3162, 0.1594, 0.7976], ["Ta", 0.0691, 0.9575, 0.3695], ["Zr", 0.4179, 0.6103, 0.7835], ["O", 0.7035, 0.2872, 0.8291], ["O", 0.9748, 0.3145, 0.3338], ["O", 0.2197, 0.1079, 0.0186], ["O", 0.8056, 0.1864, 0.1851], ["Ta", 0.994, 0.3462, 0.6999], ["O", 0.8141, 0.001, 0.5948], ["Zr", 0.5375, 0.8784, 0.744], ["Ta", 0.8613, 0.9211, 0.9665], ["O", 0.1031, 0.874, 0.7041], ["O", 0.4733, 0.323, 0.7696], ["O", 0.4006, 0.0158, 0.244], ["O", 0.3094, 0.6122, 0.1043], ["O", 0.7008, 0.3944, 0.1569], ["O", 0.7789, 0.7917, 0.9389], ["O", 0.916, 0.9589, 0.8131], ["Ta", 0.7013, 0.6542, 0.8446], ["O", 0.9025, 0.2224, 0.6562], ["O", 0.2791, 0.7085, 0.8201], ["Zr", 0.4389, 0.7034, 0.4862], ["O", 0.0244, 0.6868, 0.5009], ["O", 0.433, 0.0341, 0.0082], ["O", 0.0163, 0.5787, 0.3052], ["O", 0.6857, 0.0404, 0.3853], ["Ta", 0.5055, 0.0928, 0.1493], ["O", 0.5901, 0.6354, 0.4647], ["O", 0.5872, 0.9287, 0.5896], ["O", 0.383, 0.9301, 0.7943], ["O", 0.5475, 0.4351, 0.5675], ["Ta", 0.6624, 0.1488, 0.8984], ["O", 0.6306, 0.0071, 0.1751], ["O", 0.6357, 0.2206, 0.6237], ["O", 0.8297, 0.9283, 0.1363], ["Ta", 0.0666, 0.4352, 0.275], ["O", 0.519, 0.7197, 0.9069], ["O", 0.6916, 0.5843, 0.9948], ["Ta", 0.1488, 0.7938, 0.8307], ["O", 0.7908, 0.2356, 0.4109], ["O", 0.3192, 0.4844, 0.7336], ["Zr", 0.5222, 0.3952, 0.2086], ["O", 0.7107, 0.4298, 0.3635], ["O", 0.4492, 0.7414, 0.6553], ["O", 0.0245, 0.7459, 0.922], ["O", 0.576, 0.1914, 0.019], ["O", 0.5419, 0.5669, 0.1569], ["O", 0.8886, 0.7832, 0.646], ["Ta", 0.1455, 0.9919, 0.0935], ["O", 0.782, 0.0644, 0.9608], ["O", 0.2261, 0.9213, 0.3729], ["O", 0.7938, 0.6405, 0.2357], ["O", 0.1415, 0.5408, 0.95], ["O", 0.0094, 0.9538, 0.0256], ["Ta", 0.9448, 0.9261, 0.6572], ["Ta", 0.2733, 0.463, 0.0314], ["Ta", 0.643, 0.9014, 0.4452], ["O", 0.5957, 0.0359, 0.8121], ["O", 0.2298, 0.8688, 0.1517], ["O", 0.2027, 0.9172, 0.9234], ["Ta", 0.682, 0.5052, 0.4992], ["O", 0.6006, 0.5391, 0.7736], ["O", 0.0344, 0.9796, 0.5252], ["Ta", 0.3066, 0.3245, 0.7549], ["O", 0.91, 0.5709, 0.025], ["Ta", 0.6141, 0.362, 0.7036], ["O", 0.3348, 0.7245, 0.3517], ["O", 0.912, 0.03, 0.3387], ["Ta", 0.8168, 0.3207, 0.2771], ["O", 0.4067, 0.5361, 0.9415], ["O", 0.8441, 0.6056, 0.7883], ["Ta", 0.3471, 0.8589, 0.2664], ["O", 0.7679, 0.8138, 0.4068], ["O", 0.9047, 0.4313, 0.185], ["O", 0.1031, 0.0528, 0.234], ["O", 0.3415, 0.5675, 0.5234], ["O", 0.6707, 0.7737, 0.7455], ["O", 0.4435, 0.7954, 0.1435], ["Zr", 0.9012, 0.6984, 0.3648], ["O", 0.1412, 0.2985, 0.7102], ["O", 0.0062, 0.825, 0.3158], ["O", 0.4429, 0.4155, 0.3572], ["Ta", 0.7895, 0.0372, 0.2426], ["Zr", 0.7759, 0.1613, 0.5572], ["Ta", 0.0013, 0.578, 0.8954], ["O", 0.7527, 0.4264, 0.6252], ["O", 0.0622, 0.6378, 0.7415], ["O", 0.3251, 0.3141, 0.5787], ["O", 0.1901, 0.4173, 0.3847], ["O", 0.968, 0.4193, 0.837], ["O", 0.5054, 0.8507, 0.3822]]}, "structure_after_r2scan": {"lattice_angstrom": [[10.904, -0.258, -0.197], [-0.258, 12.26, -0.188], [-0.197, -0.188, 11.55]], "sites_fractional": [["O", 0.2807, 0.3527, 0.8965], ["Ta", 0.7558, 0.5441, 0.1277], ["Ta", 0.3404, 0.0247, 0.8838], ["Ta", 0.4857, 0.6518, 0.0466], ["O", 0.8276, 0.5936, 0.508], ["O", 0.0025, 0.4827, 0.5979], ["O", 0.4842, 0.2291, 0.236], ["Ta", 0.9626, 0.6392, 0.6263], ["Ta", 0.3363, 0.4261, 0.5103], ["O", 0.1631, 0.4288, 0.1558], ["O", 0.3876, 0.382, 0.1125], ["O", 0.2809, 0.1384, 0.7959], ["Ta", 0.0876, 0.9715, 0.3868], ["Zr", 0.4125, 0.5899, 0.756], ["O", 0.7032, 0.2381, 0.8054], ["O", 0.9716, 0.3401, 0.3451], ["O", 0.2899, 0.0997, 0.0389], ["O", 0.8418, 0.2045, 0.162], ["Ta", 0.962, 0.3657, 0.6871], ["O", 0.7901, 0.9794, 0.5779], ["Zr", 0.5152, 0.863, 0.7548], ["Ta", 0.8677, 0.9468, 0.9758], ["O", 0.0973, 0.8635, 0.7232], ["O", 0.4743, 0.2749, 0.7467], ["O", 0.3737, 0.9976, 0.2086], ["O", 0.3288, 0.6017, 0.097], ["O", 0.6907, 0.3884, 0.1506], ["O", 0.8144, 0.8052, 0.9614], ["O", 0.9125, 0.9766, 0.814], ["Ta", 0.7037, 0.6917, 0.849], ["O", 0.8953, 0.2292, 0.6179], ["O", 0.2919, 0.6838, 0.846], ["Zr", 0.4447, 0.7188, 0.4979], ["O", 0.047, 0.699, 0.5106], ["O", 0.4855, 0.0092, 0.9782], ["O", 0.0435, 0.6026, 0.3028], ["O", 0.6864, 0.0235, 0.3772], ["Ta", 0.4706, 0.1108, 0.1333], ["O", 0.586, 0.6227, 0.4785], ["O", 0.5559, 0.8659, 0.582], ["O", 0.3314, 0.8976, 0.7835], ["O", 0.5388, 0.4134, 0.5766], ["Ta", 0.6136, 0.1306, 0.8874], ["O", 0.624, 0.0636, 0.1726], ["O", 0.6408, 0.1848, 0.5676], ["O", 0.8357, 0.965, 0.1441], ["Ta", 0.0773, 0.4576, 0.2859], ["O", 0.5241, 0.7431, 0.9031], ["O", 0.6668, 0.621, 0.9986], ["Ta", 0.1794, 0.7888, 0.8433], ["O", 0.7533, 0.2184, 0.3616], ["O", 0.3265, 0.4465, 0.6996], ["Zr", 0.5144, 0.395, 0.2315], ["O", 0.6979, 0.4269, 0.3685], ["O", 0.4208, 0.7376, 0.6728], ["O", 0.0616, 0.7358, 0.9469], ["O", 0.5366, 0.2069, 0.0028], ["O", 0.5668, 0.5586, 0.1639], ["O", 0.8833, 0.7843, 0.6355], ["Ta", 0.1866, 0.9867, 0.1147], ["O", 0.7392, 0.0491, 0.947], ["O", 0.244, 0.9224, 0.3953], ["O", 0.797, 0.6456, 0.2407], ["O", 0.1304, 0.5176, 0.9534], ["O", 0.0319, 0.9826, 0.0313], ["Ta", 0.9483, 0.9227, 0.6659], ["Ta", 0.2802, 0.4619, 0.0222], ["Ta", 0.6662, 0.8971, 0.4604], ["O", 0.5149, 0.0411, 0.777], ["O", 0.2098, 0.8462, 0.1703], ["O", 0.2278, 0.9138, 0.9554], ["Ta", 0.6776, 0.5001, 0.5091], ["O", 0.6023, 0.5942, 0.7505], ["O", 0.0396, 0.9951, 0.5468], ["Ta", 0.2905, 0.2916, 0.7442], ["O", 0.8827, 0.5742, 0.0181], ["Ta", 0.6219, 0.2981, 0.6685], ["O", 0.3255, 0.7184, 0.3586], ["O", 0.9169, 0.0683, 0.3664], ["Ta", 0.8167, 0.3282, 0.2621], ["O", 0.4267, 0.5326, 0.9282], ["O", 0.8502, 0.6334, 0.7869], ["Ta", 0.3602, 0.8377, 0.2672], ["O", 0.7694, 0.7967, 0.4127], ["O", 0.9001, 0.4569, 0.1938], ["O", 0.1234, 0.053, 0.249], ["O", 0.3616, 0.5788, 0.5555], ["O", 0.6897, 0.8216, 0.7711], ["O", 0.4554, 0.7785, 0.1442], ["Zr", 0.9212, 0.7049, 0.3689], ["O", 0.1133, 0.3062, 0.7164], ["O", 0.0009, 0.8487, 0.3314], ["O", 0.4322, 0.4247, 0.3771], ["Ta", 0.7892, 0.0758, 0.2416], ["Zr", 0.8088, 0.1316, 0.504], ["Ta", 0.9944, 0.5869, 0.9015], ["O", 0.759, 0.4086, 0.6328], ["O", 0.0803, 0.6461, 0.7524], ["O", 0.3022, 0.2856, 0.5693], ["O", 0.1919, 0.4426, 0.4153], ["O", 0.938, 0.4385, 0.8258], ["O", 0.5141, 0.8498, 0.3703]]}, "run_times": ["r²SCAN and HSE06 on the channel's crystal in our DFT code (8 atoms): 49 s on 16 vCPUs (AMD EPYC).", "melt, quench and vibrations of the glass with PET-MAD, 6 runs (102 atoms): 1,715 to 2,335 s each on 4 vCPUs (AMD EPYC).", "r²SCAN relaxation of the glass in our DFT code, 6 runs (102 atoms): 155 to 706 s each on 16 vCPUs (AMD EPYC, Intel Xeon).", "levels of the glass in our DFT code, once with HSE06 and twice with dielectric-dependent PBE0, 6 runs (102 atoms): 249 to 494 s each on 16 vCPUs (AMD EPYC, Intel Xeon).", "melt and quench of the insulator on the channel with PET-MAD, 10 runs (219 atoms): 497 to 1,526 s each on 16 vCPUs (AMD EPYC, Intel Xeon).", "r²SCAN relaxation of the stack in our DFT code, 10 runs (219 atoms): 157 to 422 s each on 16 vCPUs (AMD EPYC, Intel Xeon)."]}